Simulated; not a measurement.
{"step": "CHCCHCHCHCCH* → CHCCHCHCHCC* + H*", "face": "Rh(100)", "about": "Part of a network of reactions for the thermal atomic layer deposition of Rh on itself. The slab was cut from the crystal at rev-vdW-DF2's lattice (a = 3.811 Å), and is 7.6 Å thick, with its lowest 60% of atoms held. In rev-vdW-DF2 its surface energy is 14% above that of the lowest face that was tried, (111). In rev-vdW-DF2's tests of this slab with Cl, CO and an adatom, a finer k-mesh than the energies' moved an energy of adsorption by up to 0.01 eV (0.6%), a wider cell (where the site was the same) by 0.007 eV (0.4%), and more held layers by 0.02 eV (1.1%), where the percentages are of those energies' mean size.", "method": "Plane-wave PAW DFT in our DFT code. rev-vdW-DF2 made the structures and vibrations, from starts that learned potentials proposed, and r²SCAN+rVV10, optB88-vdW and RPBE are single points on those structures. optB88-vdW is close kin to rev-vdW-DF2, so their agreement shows little, and RPBE has no dispersion, so it binds large fragments too weakly. A star marks what is adsorbed. Each fragment is alone in its cell on a clean face, where a film that grows is crowded and rough. Energies are electronic, with no zero-point energy unless they say so. The slab is Rh80, with its lowest 48 atoms held, in a cell of 1.16 nm² by 25 Å, with a dipole correction. Its k-mesh is 2×2 shifted for structures and 3×3 for energies, which are extrapolated from a Gaussian smearing of 0.2 eV. Each energy had a search for lower electronic states. rev-vdW-DF2's also tested for a magnet, and the other methods have spin only where it found one. Wavenumbers are with the slab held still, so by the reduced mass the stretch of a bond to one of its atoms is too low, by up to about half where that atom is much the lighter. Reactants and products are each at their lowest found, and apart, from runs that aren't among those timed here. Atoms count as bonded within 1.22 times the sum of their covalent radii plus 0.1 Å, and hollows of different stacking aren't told apart.", "search": "The learned potential PET-MAD began 18 scans and 40 guesses with the bonds half made, and refined the lowest, which it also tried at 24 other places. Another learned potential climbed from 32 copies of the lowest tops. DFT tried 2 of the lowest paths, and a lower one may exist. Moves between sites and conformers are taken to be faster than the step. One calculator jumped between all these structures, which is the likely cause of any warning on its trajectory's energy.", "known_errors": ["Against 15 barriers of small molecules on Ru, Rh, Ir and NiAl, derived from measurements (three are those of functionals that match molecular beams, one of them RPBE), the mean absolute error was 0.41 eV (46% of the mean size) in rev-vdW-DF2, 0.50 (55%) in r²SCAN+rVV10, 0.35 (39%) in optB88-vdW and 0.16 (18%) in RPBE. On average rev-vdW-DF2 put the 7 from the gas 0.56 eV (77%) too low, the 5 splittings on the surface 0.29 eV (31%) too low and the 3 recombinations 0.28 eV (22%) too high. In rev-vdW-DF2, 29 differences between them of over 0.2 eV (0.87 on average) were 58% off, and 86% had the right sign. So rev-vdW-DF2 missed our pass mark (0.2 eV and 25%, with differences under 50% off and 85% right in sign). RPBE met it. Trends between faces are barely tested. No measured case had a halogen, a precursor or a large ligand, or was on Mo or a silicide.", "A random 162 steps were searched again on PET-MAD alone, about three times as hard and from another seed. In rev-vdW-DF2 its top was over 0.1 eV lower (about 14% of a typical barrier) in 24, and that much higher in 11. Only 10 of the lower ones were converged saddles that lead to the products, and those were at most 0.5 eV lower.", "As a test of the program alone, VASP made r²SCAN+rVV10 single points on the same structures for 1099 steps of smaller fragments without spin. Its barriers differed from our DFT code's by a mean 0.004 eV (0.6% of their mean size), and by at most 0.03."], "outcome": "The top is a saddle that was converged on DFT's forces, with a negative curvature along its mode. DFT relaxations from its two sides gave the structures before and after it. Those could stop at 0.05 eV/Å, so either may be a shelf and no true minimum.", "top_above_the_reactants_eV": {"rev-vdW-DF2": 0.88, "r²SCAN+rVV10": 0.84, "optB88-vdW": 0.94, "RPBE": 0.94, "range": "0.10 eV, 11% of their mean size (0.10 eV without RPBE)"}, "reaction_energy_eV": {"rev-vdW-DF2": 0.24, "r²SCAN+rVV10": 0.14, "optB88-vdW": 0.3, "RPBE": 0.3, "range": "0.16 eV, 65% of their mean size (0.16 eV without RPBE)", "signs": "agree"}, "rates": {"about": "By transition-state theory, at kT/h over the highest in free energy of the top and the two sides, with no tunnelling, diffusion or count of equivalent paths. Where two fragments meet, a constant is per site, and is to be multiplied by both coverages. The adsorbate's atoms vibrate harmonically on a rigid slab, with imaginary modes and those under 50 cm⁻¹ raised to that, which understates the entropy of what is loosely bound.", "°C": [200, 300, 400], "forward": {"rev-vdW-DF2_zero_point_change_to_the_top_eV": -0.14, "rev-vdW-DF2_prefactor_over_the_top_at_300_°C_per_s": "1.2e+13", "log10_rate_constant_per_s": {"rev-vdW-DF2": [5.1, 6.6, 7.6], "r²SCAN+rVV10": [5.6, 6.9, 7.9], "optB88-vdW": [4.4, 6.0, 7.1], "RPBE": [4.5, 6.0, 7.2], "range": [1.2, 0.9, 0.8], "range_without_RPBE": [1.2, 0.9, 0.8]}}, "backward": {"rev-vdW-DF2_zero_point_change_to_the_top_eV": -0.01, "rev-vdW-DF2_prefactor_over_the_top_at_300_°C_per_s": "6.1e+12", "log10_rate_constant_per_s": {"rev-vdW-DF2": [6.0, 7.3, 8.1], "r²SCAN+rVV10": [5.4, 6.7, 7.6], "optB88-vdW": [6.0, 7.2, 8.1], "RPBE": [6.1, 7.3, 8.1], "range": [0.7, 0.6, 0.5], "range_without_RPBE": [0.6, 0.6, 0.5]}}}, "in_rev-vdW-DF2": {"apart": {"CHCCHCHCHCCH*": "C to 2 Rh (×4); C to 1 Rh (×3)", "CHCCHCHCHCC*": "C to 4 Rh; C to 2 Rh (×3); C to 1 Rh (×3)", "H*": "H to 2 Rh"}, "along_the_path": {"before": {"eV_against_the_top_on_the_structures_mesh": -0.84, "parting_C1–H2_Å": 1.1, "bonded": "C to 2 Rh (×4); C to 1 Rh (×3)"}, "top": {"eV_against_the_top_on_the_structures_mesh": 0.0, "parting_C1–H2_Å": 1.58, "bonded": "C to 4 Rh; H to 1 Rh; C to 2 Rh (×3); C to 1 Rh (×3)"}, "after": {"eV_against_the_top_on_the_structures_mesh": -0.64, "parting_C1–H2_Å": 2.94, "bonded": "C to 4 Rh; H to 2 Rh; C to 2 Rh (×3); C to 1 Rh (×3)"}}, "at_the_top": {"bonds_to_the_slab_Å": {"C1–Rh(s)": [1.97, 1.98, 2.48, 2.54], "H2–Rh(s)": [1.64], "C3–Rh(s)": [2.02, 2.1], "C4–Rh(s)": [2.2], "C6–Rh(s)": [2.28], "C8–Rh(s)": [2.15], "C10–Rh(s)": [2.04, 2.08], "C11–Rh(s)": [2.07, 2.07]}, "own_bonds_Å": {"C1–C3": 1.39, "C3–C4": 1.42, "C4–C6": 1.46, "C6–C8": 1.47, "C8–C10": 1.43, "C10–C11": 1.43}, "bader_charge_e": -0.79, "bader_charges_e": {"C1": -0.24, "C3": -0.22, "C4": -0.04, "C6": -0.07, "C8": -0.06, "C10": -0.2, "C11": -0.21}, "work_function_eV": {"clean": 5.37, "with_it": 4.68}, "d_band_centre_of_the_bonded_atoms_when_clean_eV": -1.69, "largest_move_of_a_slab_atom_Å": 0.24, "wavenumbers_cm-1": "800i 157 209 289 330 348 363 395 418 432 456 481 490 523 574 620 682 720 783 809 855 900 948 1025 1057 1130 1220 1278 1332 1385 1431 1784 2963 3018 3027 3042", "structure_Å": "C1 0.00 0.00 1.16; H2 -1.18 0.83 1.80; C3 0.09 -1.33 1.54; C4 -0.75 -2.33 2.09; H5 -1.59 -2.04 2.74; C6 -0.34 -3.74 2.12; H7 -0.95 -4.39 2.76; C8 1.09 -4.07 2.09; H9 1.41 -4.91 2.72; C10 2.08 -3.23 1.49; C11 3.50 -3.15 1.53; H12 4.06 -3.14 2.48; Rh(s) 1.52 -1.78 0.18; Rh(s) 1.42 0.91 0.11; Rh(s) -1.33 -1.77 0.05; Rh(s) -1.36 1.05 0.18; Rh(s) -1.20 -4.43 0.13; Rh(s) 1.45 -4.56 0.02; Rh(s) 4.16 -4.46 0.07; Rh(s) 4.16 -1.80 0.09"}}, "run_times": ["a search for a fragment's poses with the learned potential PET-MAD (92 atoms): 937 s on 16 vCPUs (AMD EPYC).", "a search for a step's saddles with the learned potential PET-MAD (92 atoms): 551 s on 16 vCPUs (AMD EPYC).", "rev-vdW-DF2 search for a saddle and its ends in our DFT code, with the learned potential PET-MAD choosing the steps (92 atoms): 1,114 s on 16 vCPUs (AMD EPYC).", "rev-vdW-DF2 relaxation of a slab in our DFT code (80 atoms): 67 s on 16 vCPUs (Intel Xeon).", "rev-vdW-DF2 single point on a slab in our DFT code, with a search for lower electronic states, 3 runs (80 to 92 atoms): 36 to 509 s each on 16 vCPUs (AMD EPYC).", "r²SCAN+rVV10 single point on a slab in our DFT code, with a search for lower electronic states, 2 runs (80 to 92 atoms): 157 to 376 s each on 16 vCPUs (AMD EPYC, Intel Xeon).", "optB88-vdW single point on a slab in our DFT code, with a search for lower electronic states, 2 runs (80 to 92 atoms): 129 to 165 s each on 16 vCPUs (Intel Xeon).", "RPBE single point on a slab in our DFT code, with a search for lower electronic states, 2 runs (80 to 92 atoms): 53 to 153 s each on 16 vCPUs (AMD EPYC, Intel Xeon).", "searches for saddles and their ends with a learned potential, and not DFT (92 atoms): 26 s on one shared H100.", "rev-vdW-DF2 force constants of an adsorbate by finite differences in our DFT code, 2 runs (92 atoms): 644 to 2,986 s each on 16 vCPUs (AMD EPYC, Intel Xeon)."]}